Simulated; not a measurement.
{"formula": "Hf2ZrS6", "space_group": "C2/m", "property": "effective masses", "method": {"name": "r²SCAN+rVV10 without spin–orbit coupling or phonons, as the bare bands' conductivity masses, averaged over each edge's carriers at 300 K", "program": "The DFT code and BoltzTraP2 26.3.1", "known_error": "In our tests against HSE06 with spin–orbit coupling, r²SCAN's mean masses were 8% off for the electrons of 12 semiconductors and 13% off for the holes of nine, which were mostly too light."}, "notes": ["A carrier's mass is the harmonic mean over directions.", "The distance to the next band is the least at one k-point, among the states within 0.1 eV of the edge.", "Coordinates of k are in the reciprocal axes of the conventional cell.", "The remaining notes are on the crystal's structure and ground state.", "The gap in r²SCAN+rVV10 is typically 20 to 30% too narrow, by our tests."], "structure": {"cell": {"a": 15.978, "b": 3.648, "c": 7.338, "beta": 103.73}, "sites": [["Hf", "4i", 0.3328, 0, 0.6663], ["Zr", "2a", 0, 0, 0], ["S", "4i", 0.1654, 0, 0.0913], ["S", "4i", 0.1691, 0, 0.5766], ["S", "4i", 0.4965, 0, 0.7533]], "relaxed_in": "r²SCAN+rVV10", "starting_structure": "a calculated one from the Alexandria database"}, "values": {"electron_mass_mₑ": 0.52, "electron_masses_by_direction_mₑ": {"along b": 0.37, "at 27° from the normal to the ab plane": 0.51, "at 5° from [10−1]": 0.88}, "electron_mass_within_layers_mₑ": 0.44, "electron_density_of_states_mass_mₑ": 1.2, "effective_density_of_conduction_states_at_300_K_per_cm3": 3.3e+19, "conduction_bottom_at": "zone-boundary point k = (1, 0, 0)", "distance_to_the_next_conduction_band_eV": 0.31, "hole_mass_mₑ": 0.87, "hole_masses_by_direction_mₑ": {"at 19° from [10−1]": 0.42, "along b": 1.9, "at 22° from [101]": 1.9}, "hole_mass_within_layers_mₑ": 1.9, "hole_density_of_states_mass_mₑ": 3.1, "effective_density_of_valence_states_at_300_K_per_cm3": 1.3e+20, "valence_top_at": "near k = (0.32, 0.06, 0.13)", "distance_to_the_next_valence_band_eV": 0.0}, "ground_state": {"method": "r²SCAN+rVV10", "program": "dft", "energy_above_hull_meV_per_atom": 8, "magnetic_order": "none"}, "notes_on_the_results": {"notes": ["The valence band comes within 0.02 eV of its top at a point near k = (0, 0.12, 0) too.", "The remaining notes are on the crystal's structure and ground state.", "Another structure of this formula, one from our own calculations in space group P-31m, lies 7 meV per atom below the crystal."]}, "run_times": {"this_property": ["r²SCAN+rVV10 single point with band energies, 5 runs (9 atoms, 60 k-points): from 8 s (bands at 85 k-points) to 14 s (bands at 251 k-points) on 16 vCPUs (AMD EPYC), summing to 55 s.", "r²SCAN+rVV10 single point with band energies (9 atoms, 60 k-points, bands at 1 k-point): 12 s on 4 vCPUs (AMD EPYC).", "BoltzTraP2, band interpolation and Boltzmann transport (9 atoms, 5 bands, 592 irreducible k-points): 9 s on 4 vCPUs (AMD EPYC).", "Together these used 16 vCPU-minutes."]}}